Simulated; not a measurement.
{"formula": "Fe4CoGa2", "space_group": "R-3m", "property": "magnetic moments under pressure", "method": {"name": "r²SCAN, from cells of slightly less and more volume with the shape and atoms relaxed, at 0 K", "program": "dft", "known_error": "In our tests of r²SCAN on three strongly magnetic metals, the net moment's fall with pressure was within 12% of the measured one in two of them, but three times too small in YFe₂, and in 29 crystals whose d ln m/d ln V was 1 or more, another meta-GGA found no magnetic order in half, and typically differed by a factor of two in the rest."}, "notes": ["Those differ slightly, which adds to the error of any difference between the runs, and can by itself fail a check.", "The remaining notes are on the crystal's structure and ground state.", "r²SCAN puts the magnetic metals Cr, Fe and Co too low in energy beside many of their compounds, so one that has been made can seem unstable, most of all where that element is among its competing phases.", "r²SCAN can give a metal moments that are too large, or that the real one lacks, and can choose the wrong order."], "structure": {"cell": {"a": 4.099, "c": 17.492}, "sites": [["Fe", "6c", 0, 0, 0.137], ["Fe", "6c", 0, 0, 0.4326], ["Co", "3a", 0, 0, 0], ["Ga", "6c", 0, 0, 0.2812]], "relaxed_in": "r²SCAN", "starting_structure": "a calculated one from the Alexandria database"}, "values": {"log_moment_slope_with_log_volume": 0.85, "hydrostatic_bulk_modulus_GPa": 151}, "ground_state": {"method": "r²SCAN", "program": "dft", "energy_above_hull_meV_per_atom": 64, "magnetic_order": "ferromagnetic"}, "notes_on_the_results": {"notes": ["With 2% less and more volume (steps of 0.02 in ln V), and the shape and atoms relaxed, in the same magnetic order, the pressure changes by +3.14 and −2.91 GPa, which is a bulk modulus of 151 GPa. Each 1% of volume changes a by 0.32% and c by 0.36%.", "The integral of the spin density's size, which is 1.87 μB per atom, changes by −1.78% when squeezed and by +1.62% when stretched, so d ln m/d ln V is 0.85. The net moment changes by −0.201 and +0.179 μB per formula unit."]}, "run_times": {"this_property": ["r²SCAN relaxation in a fixed cell, 3 runs (7 atoms, 1,323 k-points, spin-polarised): from 16 s (3 steps) to 30 s (4 steps) on 16 vCPUs (AMD EPYC), summing to 69 s.", "r²SCAN relaxation in a fixed cell, 2 runs (7 atoms, 1,323 k-points, spin-polarised): 32 s (1 step) and 69 s (3 steps) on 16 vCPUs (AMD EPYC).", "Together these used 45 vCPU-minutes."]}}